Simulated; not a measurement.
{"formula": "Ca4Mg3FeSi8O24", "space_group": "P1", "property": "electric field gradients and quadrupole couplings", "method": {"name": "r²SCAN+U (U = 2.5 eV on Fe)", "program": "dft", "known_error": "In our tests on 74 crystals, none a known magnet or with a U, 83 quadrupole couplings lay typically 10% from the measured ones, but small ones can be far off, and in four salts with nearly degenerate d orbitals Fe's Mössbauer splittings were mostly 1.6 to 3 times too large."}, "notes": ["The gradients are for atoms at rest. Vzz is the tensor's principal value of largest size. A coupling is the size of eQVzz/h, for the isotope's tabulated quadrupole moment Q (Stone, IAEA, INDC(NDS)-0833, 2021). A site's number counts its element's sites in the structure's order.", "The gradients are those of the magnetic state, whose order, uneven filling of the orbitals or slight distortion can give a site a gradient or an asymmetry that the structure's symmetry forbids. Where it makes a site's atoms differ, the largest is given. An NQR line leaves out the hyperfine field of that order, which would split it.", "The remaining notes are on the crystal's structure and ground state.", "In our tests on oxides, the gap in r²SCAN with a U missed measured ones by 0.5 eV on average, and was about as often too wide as too narrow.", "r²SCAN+U can choose the wrong magnetic order, or give one to a crystal that really has none."], "caution": "The crystal's structure or ground state is in some doubt; see the notes after the results.", "values": {"sites": {"Ca1": {"Vzz_1e21_V_per_m2": 4.23, "asymmetry": 0.76, "isotope": "43Ca", "quadrupole_coupling_size_MHz": 4.17, "highest_NQR_line_MHz": 0.839}, "Ca2": {"Vzz_1e21_V_per_m2": 4.24, "asymmetry": 0.73, "isotope": "43Ca", "quadrupole_coupling_size_MHz": 4.18, "highest_NQR_line_MHz": 0.845}, "Ca3": {"Vzz_1e21_V_per_m2": 4.04, "asymmetry": 0.66, "isotope": "43Ca", "quadrupole_coupling_size_MHz": 3.99, "highest_NQR_line_MHz": 0.816}, "Ca4": {"Vzz_1e21_V_per_m2": 4.23, "asymmetry": 0.72, "isotope": "43Ca", "quadrupole_coupling_size_MHz": 4.17, "highest_NQR_line_MHz": 0.844}, "Mg1": {"Vzz_1e21_V_per_m2": 0.45, "asymmetry": 0.19, "Vzz_axis": "at 65° to its shortest bond (to O)", "isotope": "25Mg", "quadrupole_coupling_size_MHz": 2.15, "highest_NQR_line_MHz": 0.64}, "Mg2": {"Vzz_1e21_V_per_m2": 0.33, "asymmetry": 0.23, "Vzz_axis": "at 63° to its shortest bond (to O)", "isotope": "25Mg", "quadrupole_coupling_size_MHz": 1.59, "highest_NQR_line_MHz": 0.472}, "Mg3": {"Vzz_1e21_V_per_m2": 0.4, "asymmetry": 0.79, "Vzz_axis": "at 54° to its shortest bond (to O)", "isotope": "25Mg", "quadrupole_coupling_size_MHz": 1.92, "highest_NQR_line_MHz": 0.526}, "Fe": {"Vzz_1e21_V_per_m2": 19.1, "asymmetry": 0.14}, "Si1": {"Vzz_1e21_V_per_m2": -4.89, "asymmetry": 0.47}, "Si2": {"Vzz_1e21_V_per_m2": -4.6, "asymmetry": 0.51}, "Si3": {"Vzz_1e21_V_per_m2": -4.75, "asymmetry": 0.48}, "Si4": {"Vzz_1e21_V_per_m2": -4.78, "asymmetry": 0.48}, "Si5": {"Vzz_1e21_V_per_m2": -4.96, "asymmetry": 0.47}, "Si6": {"Vzz_1e21_V_per_m2": -4.79, "asymmetry": 0.5}, "Si7": {"Vzz_1e21_V_per_m2": -4.77, "asymmetry": 0.47}, "Si8": {"Vzz_1e21_V_per_m2": -4.28, "asymmetry": 0.49}, "O1": {"Vzz_1e21_V_per_m2": 4.97, "asymmetry": 0.25, "isotope": "17O", "quadrupole_coupling_size_MHz": 3.08, "highest_NQR_line_MHz": 0.911}, "O2": {"Vzz_1e21_V_per_m2": 5.07, "asymmetry": 0.09, "isotope": "17O", "quadrupole_coupling_size_MHz": 3.14, "highest_NQR_line_MHz": 0.94}, "O3": {"Vzz_1e21_V_per_m2": 5.27, "asymmetry": 0.16, "isotope": "17O", "quadrupole_coupling_size_MHz": 3.26, "highest_NQR_line_MHz": 0.973}, "O4": {"Vzz_1e21_V_per_m2": 4.9, "asymmetry": 0.21, "isotope": "17O", "quadrupole_coupling_size_MHz": 3.03, "highest_NQR_line_MHz": 0.903}, "O5": {"Vzz_1e21_V_per_m2": 4.76, "asymmetry": 0.29, "isotope": "17O", "quadrupole_coupling_size_MHz": 2.95, "highest_NQR_line_MHz": 0.87}, "O6": {"Vzz_1e21_V_per_m2": 7.78, "asymmetry": 0.21, "isotope": "17O", "quadrupole_coupling_size_MHz": 4.82, "highest_NQR_line_MHz": 1.43}, "O7": {"Vzz_1e21_V_per_m2": 7.9, "asymmetry": 0.2, "isotope": "17O", "quadrupole_coupling_size_MHz": 4.89, "highest_NQR_line_MHz": 1.45}, "O8": {"Vzz_1e21_V_per_m2": 4.98, "asymmetry": 0.05, "isotope": "17O", "quadrupole_coupling_size_MHz": 3.08, "highest_NQR_line_MHz": 0.925}, "O9": {"Vzz_1e21_V_per_m2": 4.9, "asymmetry": 0.06, "isotope": "17O", "quadrupole_coupling_size_MHz": 3.04, "highest_NQR_line_MHz": 0.91}, "O10": {"Vzz_1e21_V_per_m2": 7.84, "asymmetry": 0.2, "isotope": "17O", "quadrupole_coupling_size_MHz": 4.85, "highest_NQR_line_MHz": 1.44}, "O11": {"Vzz_1e21_V_per_m2": 7.84, "asymmetry": 0.23, "isotope": "17O", "quadrupole_coupling_size_MHz": 4.86, "highest_NQR_line_MHz": 1.44}, "O12": {"Vzz_1e21_V_per_m2": 4.97, "asymmetry": 0.21, "isotope": "17O", "quadrupole_coupling_size_MHz": 3.07, "highest_NQR_line_MHz": 0.914}, "O13": {"Vzz_1e21_V_per_m2": 4.79, "asymmetry": 0.11, "isotope": "17O", "quadrupole_coupling_size_MHz": 2.97, "highest_NQR_line_MHz": 0.888}, "O14": {"Vzz_1e21_V_per_m2": 5.03, "asymmetry": 0.07, "isotope": "17O", "quadrupole_coupling_size_MHz": 3.12, "highest_NQR_line_MHz": 0.934}, "O15": {"Vzz_1e21_V_per_m2": 4.93, "asymmetry": 0.05, "isotope": "17O", "quadrupole_coupling_size_MHz": 3.05, "highest_NQR_line_MHz": 0.914}, "O16": {"Vzz_1e21_V_per_m2": 5.01, "asymmetry": 0.42, "isotope": "17O", "quadrupole_coupling_size_MHz": 3.1, "highest_NQR_line_MHz": 0.9}, "O17": {"Vzz_1e21_V_per_m2": 4.96, "asymmetry": 0.22, "isotope": "17O", "quadrupole_coupling_size_MHz": 3.07, "highest_NQR_line_MHz": 0.913}, "O18": {"Vzz_1e21_V_per_m2": 7.86, "asymmetry": 0.22, "isotope": "17O", "quadrupole_coupling_size_MHz": 4.86, "highest_NQR_line_MHz": 1.45}, "O19": {"Vzz_1e21_V_per_m2": 7.94, "asymmetry": 0.19, "isotope": "17O", "quadrupole_coupling_size_MHz": 4.91, "highest_NQR_line_MHz": 1.46}, "O20": {"Vzz_1e21_V_per_m2": 5.55, "asymmetry": 0.05, "isotope": "17O", "quadrupole_coupling_size_MHz": 3.44, "highest_NQR_line_MHz": 1.03}, "O21": {"Vzz_1e21_V_per_m2": 4.98, "asymmetry": 0.07, "isotope": "17O", "quadrupole_coupling_size_MHz": 3.08, "highest_NQR_line_MHz": 0.924}, "O22": {"Vzz_1e21_V_per_m2": 7.81, "asymmetry": 0.23, "isotope": "17O", "quadrupole_coupling_size_MHz": 4.84, "highest_NQR_line_MHz": 1.44}, "O23": {"Vzz_1e21_V_per_m2": 7.94, "asymmetry": 0.19, "isotope": "17O", "quadrupole_coupling_size_MHz": 4.92, "highest_NQR_line_MHz": 1.46}, "O24": {"Vzz_1e21_V_per_m2": 5.06, "asymmetry": 0.45, "isotope": "17O", "quadrupole_coupling_size_MHz": 3.13, "highest_NQR_line_MHz": 0.906}}}, "structure": {"cell": {"a": 5.262, "b": 6.609, "c": 13.271, "alpha": 90.67, "beta": 101.31, "gamma": 101.54}, "sites": [["Ca", "1a", 0, 0, 0], ["Ca", "1a", 0.1991, 0.3969, 0.7018], ["Ca", "1a", 0.4931, 0.9942, 0.5006], ["Ca", "1a", 0.7003, 0.3942, 0.1991], ["Mg", "1a", 0.3057, 0.6054, 0.3041], ["Mg", "1a", 0.3957, 0.7893, 0.8969], ["Mg", "1a", 0.8039, 0.6058, 0.8061], ["Fe", "1a", 0.8954, 0.7893, 0.3967], ["Si", "1a", 0.0589, 0.5053, 0.0408], ["Si", "1a", 0.1409, 0.8908, 0.6637], ["Si", "1a", 0.2375, 0.0771, 0.2523], ["Si", "1a", 0.4658, 0.3181, 0.9474], ["Si", "1a", 0.5558, 0.5023, 0.5421], ["Si", "1a", 0.6418, 0.8888, 0.1587], ["Si", "1a", 0.7332, 0.0778, 0.7551], ["Si", "1a", 0.9647, 0.3175, 0.4483], ["O", "1a", 0.0595, 0.6703, 0.9532], ["O", "1a", 0.0836, 0.585, 0.1565], ["O", "1a", 0.1179, 0.8053, 0.5492], ["O", "1a", 0.1407, 0.7263, 0.7515], ["O", "1a", 0.2405, 0.9024, 0.3348], ["O", "1a", 0.2668, 0.3268, 0.5185], ["O", "1a", 0.288, 0.3658, 0.0347], ["O", "1a", 0.3357, 0.0861, 0.9069], ["O", "1a", 0.3648, 0.3095, 0.293], ["O", "1a", 0.4153, 0.031, 0.1649], ["O", "1a", 0.4285, 0.0674, 0.6865], ["O", "1a", 0.4715, 0.4941, 0.8652], ["O", "1a", 0.5476, 0.6654, 0.4538], ["O", "1a", 0.5857, 0.5822, 0.658], ["O", "1a", 0.6164, 0.8106, 0.0429], ["O", "1a", 0.6354, 0.72, 0.2443], ["O", "1a", 0.7277, 0.9008, 0.8368], ["O", "1a", 0.7703, 0.3295, 0.0168], ["O", "1a", 0.7841, 0.3634, 0.5342], ["O", "1a", 0.8353, 0.0849, 0.4076], ["O", "1a", 0.8652, 0.3095, 0.7959], ["O", "1a", 0.9105, 0.0299, 0.6677], ["O", "1a", 0.9316, 0.0628, 0.184], ["O", "1a", 0.9707, 0.4906, 0.3643]], "relaxed_in": "r²SCAN+U (U = 2.5 eV on Fe)", "starting_structure": "a calculated one from the Materials Project"}, "ground_state": {"method": "r²SCAN+U", "program": "dft", "energy_above_hull_meV_per_atom": 0, "magnetic_order": "ferromagnetic", "kind_of_order_is_decided_in_this_method": false}, "notes_on_the_results": {"notes": ["The remaining notes are on the crystal's structure and ground state.", "The magnetic order is undecided, since the lowest states are too close to rank with confidence.", "The electrons with a U may settle in several states, and this is the lowest that a search found in this cell."]}, "run_times": {"this_property": ["r²SCAN+U single point with electric field gradients (40 atoms, 96 k-points, spin-polarised): 2.8 min on 16 vCPUs (AMD EPYC)."]}}